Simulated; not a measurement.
{"formula": "KFeInH6", "space_group": "P312", "property": "relaxed structure and formation energy", "method": {"name": "r²SCAN", "program": "dft", "known_error": "On compounds other than oxides and halides in our tests, it missed measured formation enthalpies by 0.06 eV per atom and volumes by 1.6% on average. Its competing phases and elements may have used any of our builds. Put on one zero, their energies agreed within 0.13 meV per atom in nine of ten, but about one magnetic run in fifty ended in another state."}, "notes": ["The hull is built from a list of measured and predicted phases of these elements, in the same method. Most of those were relaxed by a learned potential and then loosely by DFT, which in a few left the potential's cell as it was.", "In our tests the cohesive energies of 22 transition metals missed by 0.4 eV per atom on average, and a compound carries its elements' errors in proportion.", "The formation energy leaves out zero-point energy, which matters with so much hydrogen.", "Our list of phases has no other structure of this formula, so none was compared.", "The gap in r²SCAN is typically 20 to 30% too narrow, by our tests.", "r²SCAN puts the magnetic metals Cr, Fe and Co too low in energy beside many of their compounds, so this crystal's energy above the hull may be too high."], "values": {"formation_energy_eV_per_atom": -0.073, "energy_above_hull_meV_per_atom": 30, "cohesive_energy_eV_per_atom": 2.51, "band_gap_eV": 1.68, "gap_is_direct": true, "least_direct_gap_eV": 1.68, "density_g_per_cm3": 3.38, "volume_Å3_per_atom": 11.79, "magnetic_order": "none", "dimensions_of_bonding": 3, "is_polar": false, "nearest_neighbours_Å": {"Fe–H": 1.57, "In–H": 2.06, "K–H": 2.52}, "neighbours": {"K": "6 H at 2.52 Å", "Fe": "6 H at 1.57 Å and 3 In at 2.63 Å [FeH₆ octahedron, angles 83 to 103°]", "In": "6 H at 2.06 Å and 3 Fe at 2.63 Å [InH₆ octahedron, angles 73 to 98°]", "H": "1 Fe at 1.57 Å, 1 In at 2.06 Å and 1 K at 2.52 Å"}, "shortest_distances_of_other_pairs_Å": {"K–Fe": 3.95, "K–In": 3.95}, "lowest_mixture_of_other_formulas": [{"formula": "KInH2", "space_group": "Cmcm", "share_of_atoms": 0.444, "formation_energy_eV_per_atom": -0.231, "structure_is_by_analogy": true}, {"formula": "H2", "share_of_atoms": 0.444}, {"formula": "Fe", "share_of_atoms": 0.111}], "energy_above_that_mixture_meV_per_atom": 30}, "structure": {"cell": {"a": 4.558, "c": 5.898}, "sites": [["K", "1a", 0, 0, 0], ["Fe", "1d", "1/3", "2/3", 0.5], ["In", "1f", "2/3", "1/3", 0.5], ["H", "6l", 0.0866, 0.3883, 0.3292]], "relaxed_in": "r²SCAN", "before_relaxation": {"source": "a guess, made by putting other elements into a known structure and scaling its cell", "space_group": "P312", "cell": {"a": 4.494, "c": 6.147}, "sites": [["K", "1a", 0, 0, 0], ["Fe", "1d", "1/3", "2/3", 0.5], ["In", "1f", "2/3", "1/3", 0.5], ["H", "6l", 0.0442, 0.3803, 0.3312]]}}, "notes_on_the_results": {"notes": ["DFT reaches this structure both by itself and after a learned potential has taken the relaxation's first steps. No distortion of lower symmetry was looked for, except any that an order of spins or orbitals brings, so the crystal may be unstable against one.", "Through its 6 H, Fe shares edges with 3 In. Through its 6 H, In shares edges with 3 Fe. That count leaves out K.", "The formation energy is relative to bcc K, ferromagnetic bcc Fe, tetragonal In and H₂ molecules.", "No moments survive from a start with parallel spins.", "The band gap is direct, at a point near k = (0.33, 0.33, 0.45). The valence bands are as high at a point near k = (0.67, −0.33, 0.05), to within 0.01 eV. Here k is in the reciprocal axes of the conventional cell."]}, "run_times": {"relaxation_and_ground_state": ["The learned potential PET-OMat, first guess at the structure, which DFT may not use (9 atoms): 5 s on 4 vCPUs (AMD EPYC).", "r²SCAN single point, 3 runs (9 atoms): from 11 s (448 k-points) to 19 s (81 k-points, spin-polarised) on 4 vCPUs (Intel Xeon), summing to 48 s.", "r²SCAN relaxation, 2 runs (9 atoms, 81 k-points): 9 s (7 steps) and 19 s (6 steps) on 4 vCPUs (Intel Xeon).", "r²SCAN single point with band energies, 2 runs (9 atoms, 81 k-points): 7 s (bands at 21 k-points) and 16 s (bands at 89 k-points) on 4 vCPUs (Intel Xeon).", "Together these used 6.9 vCPU-minutes."]}}